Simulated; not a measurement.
{"formula": "MgO", "space_group": "Fm-3m", "property": "point defect", "of": {"defect": "Ti on Mg's site"}, "method": {"name": "r²SCAN supercell at one k-point, searched from several starting structures in PBEsol, relaxed in VASP, given its energies by single points in our DFT code, corrected for its size, and set against HSE06's band edges, with VASP's changes of energy in a larger supercell of 160 atoms", "program": "VASP 6.6.1 for the supercells' structures, with our DFT code for their energies, our DFT code for the band edges and the permittivity, and pydefect 0.10.1 for the correction", "known_error": "Twenty-nine levels of Ti to Cu, nearly all in tetrahedral semiconductors, were 0.2 eV from measured ones on average, but both in gaps of over 3.5 eV were 0.8 too high; formation energies were 0.5 eV off for Schottky and Frenkel pairs, nearly all in halides, and a like calculation of neutral oxygen vacancies was 0.8 eV off; those tests had no larger supercell. This method failed a later check on 3d metals on a host atom's site, though it would have passed without the cases in Ge. It missed 8 of 35 measured levels, and we allowed at most a fifth. With each missed one put at a band edge, it was off by 19% of the gap on average, and a guess of mid-gap by 23%. That leaves out 10 more, which it hadn't been run for. Of the 19 in hosts other than Ge it missed 1, and was off by 10%, against that guess's 24%. All those tests but the oxygen vacancies' had VASP's energies for the supercells, and not our DFT code's. The cells weren't relaxed again in our DFT code, which would usually change the energies only slightly. A capture's relaxation and emission peak are more sensitive to that."}, "notes": ["Where Ti has a partly filled d or f shell, its levels are less sure, since r²SCAN misplaces such a shell.", "Each charge's spin was chosen at a k-point that splits degenerate levels, and in PBEsol unless another came close there, so a higher one may be the true one. Only the nearest neighbours are listed, so longer bonds may be left out. HSE06 often makes so wide a gap too narrow, by a few tenths of an eV or, in the widest, by over 2 eV, so levels may lie further from one edge or both than is given, and one just inside the true gap may be missed. The edges' error also passes into the formation energies of charged states, and of those with a shallow or localised carrier.", "The remaining notes are on the crystal's structure and ground state.", "The gap in r²SCAN is typically 20 to 30% too narrow, by our tests."], "caution": "The crystal's structure or ground state is in some doubt; see the notes after the results.", "structure": {"cell": {"a": 4.204}, "sites": [["Mg", "4a", 0, 0, 0], ["O", "4b", 0.5, 0.5, 0.5]], "relaxed_in": "r²SCAN", "starting_structure": "a measured one from the Crystallography Open Database"}, "values": {"host_band_gap_eV": 6.54, "stable_charges": [2, 1, 0], "transition_levels": [{"charges": "+2/+1", "above_valence_band_eV": 3.42, "below_conduction_band_eV": 3.12}, {"charges": "+1/0", "above_valence_band_eV": 5.04, "below_conduction_band_eV": 1.5}], "formation_energy_with_fermi_level_at_valence_band_top_eV": {"+2": -6.91, "+1": -3.49, "0": 1.55, "-1": 8.38}, "formation_energy_with_fermi_level_in_mid_gap_eV": -0.37, "growth_for_these_energies": {"favours_the_defect": "most", "chemical_potentials_from_elements_at_0_K_eV": {"Ti": -0.33, "Mg": -0.67}, "in_equilibrium_with": ["solid TiO from the Materials Project"]}, "unpaired_electrons": {"+2": 0, "+1": 1, "0": 2}, "capture_of_a_carrier": {"charge_before": 1, "captures": "hole", "zero_phonon_line_eV": 3.42, "relaxation_energy_eV": 1.22, "mean_phonon_energy_meV": 75, "huang_rhys_factor": null, "classical_barrier_to_nonradiative_capture_eV": null, "emission_peak_if_radiative_eV": 2.2, "emission_width_at_300_K_eV": 0.75}}, "ground_state": {"method": "r²SCAN", "program": "our DFT code", "energy_above_hull_meV_per_atom": 0, "magnetic_order": "none"}, "notes_on_the_results": {"notes": ["Charges from +2 to −2 were calculated, in a supercell of 78 atoms whose images lie 9.9 Å apart. There, at one mean-value k-point, away from Γ, VASP relaxed 18 defect structures with PBEsol, and then, with r²SCAN, the best at each charge that the defect held. A relaxation stops, often at its first step in the second functional, once it is predicted to gain under 4 meV more in the first or 8 meV in the second, and that gain is counted. One that runs out of steps may have up to 50 meV left. The size correction (after Kumagai and Oba) uses a static permittivity of 9.8.", "Aligned by the mean electrostatic potential, HSE06's valence-band top lies 0.84 eV below r²SCAN's, and its conduction-band bottom 0.04 eV above r²SCAN's, whose gap is 5.66 eV with the supercell's settings. Unless it is said below, a deep level stays put while those edges move, so its depth changes by that edge's shift.", "The formation energies and levels are from single points in our DFT code with r²SCAN, at the same k-point, on the structures that VASP relaxed: the perfect cell's and the defect's at charges of +2, +1, 0 and −1. The elements' energies are our DFT code's too, as the chemical potentials are. The structures, the spins, the orbitals that decide which states count, the changes in the larger supercell and the relaxation that follows a capture are VASP's. So are r²SCAN's own gap and band edges above, and the energy by which the perfect crystal traps a carrier, which therefore compares only roughly with the energies here.", "With r²SCAN, VASP also relaxed the states that are stable or nearly so in a larger supercell, of 160 atoms whose images lie 12.6 Å apart, and corrected them likewise. That changed their energies by −0.10 eV at +2, −0.01 eV at +1, 0.00 eV at 0 and −0.02 eV at −1. The results include those changes, while the structures, the relaxation that follows a capture and any other state's energy are the first cell's. Counting from the valence-band top, the first cell alone gave (+2/+1) at 3.34 eV; (+1/0) at 5.03 eV.", "No negative state was found to be stable in the gap (though the crossing (0/−1) lies only 0.29 eV inside the conduction band).", "At a charge of +2, it has 6 O at 1.99 Å, where Mg had 6 O at 2.10 Å. At a charge of +1, with one unpaired electron and 93% of the atoms' spin on one Ti, it has 6 O at 2.03 to 2.11 Å, where Mg had 6 O at 2.10 Å. At a charge of 0, with two unpaired electrons and 96% of the atoms' spin on one Ti, it has 6 O at 2.15 to 2.21 Å, where Mg had 6 O at 2.10 Å.", "At a charge of +1 the defect can capture a hole from the valence-band top, which frees 3.42 eV. The atoms then move, by 1.1 amu^½ Å in mass-weighted distance, and give 1.22 eV to phonons, so the emission peaks at 2.20 eV. Of that relaxation, 0.47 eV is the correction for the cell's size, mostly for the ions' polarisation beyond it. The motion and its forces are only those within the cell. By the forces that set off that motion, the phonons' mean energy is 75 meV. That makes the band 0.71 eV wide at half its height in the cold, and 0.75 eV at 300 K. The classical barrier to capture and the Huang–Rhys factor are too sensitive to the small forces that were left on the initial structure to be given. Any error in HSE06's gap passes into these energies. Stiff modes rule the phonons' mean energy, so a Huang–Rhys factor made from it would be a lower bound. This isn't the light of a transition within Ti's own d or f shells, which wasn't calculated. The hole is taken from its band's edge, though by this method it first traps itself in this crystal, by 0.33 eV, which would lower the zero-phonon line by as much. In our tests in GaN, this method's emission peaks were 0.15 to 0.9 eV too low.", "O₂ is taken as no richer than at 1000 K and 1 bar, and all else is at 0 K. With the Fermi level less than 3.49 eV above the valence-band top its energy is below zero, so it would form until it had pushed the Fermi level back.", "The functionals r²SCAN and HSE06 agree that this defect can turn positive (a donor level), and that it is stable at a charge of +2, +1 and 0. A level counts here however deep it is, and needn't dope the crystal. Of the levels that can be compared, (+2/+1) differs most: r²SCAN and HSE06 put it 52% and 46% of the way up their gaps, and differ by 6% of the gap. These results aren't independent: the hybrid starts from r²SCAN's structures and spins and tries no other charge, and r²SCAN takes HSE06's band edges. The defect wasn't calculated in DD-RSH-CAM. The programs differ too, since r²SCAN's energies are our DFT code's and a hybrid's are VASP's, which can account for part of any disagreement. In r²SCAN, the two programs put this defect's levels up to 0.03 eV apart, or 0.5% of the gap.", "The remaining notes are on the crystal's structure and ground state.", "Learned potentials relaxed some other structures of this formula and put them higher, and DFT didn't calculate them, so one may still be lower."]}, "run_times": {"this_property": ["Our DFT code, r²SCAN single point, 6 runs: from 4 s (2 atoms, 8×8×8 k-mesh) to 81 s (78 atoms, 1 k-point, spin-polarised) on 4 vCPUs (Intel Xeon), summing to 4.3 min.", "Our DFT code, HSE06 single point (2 atoms, 7×7×7 k-mesh): 2 s on 16 vCPUs (Intel Xeon).", "Our DFT code, r²SCAN single point with band energies (2 atoms, 10×10×10 k-mesh, bands at 4 k-points): 6 s on 4 vCPUs (Intel Xeon).", "Our DFT code, r²SCAN DFPT Γ-point phonons, permittivity and Born charges with their ground state (2 atoms, 8×8×8 k-mesh, further k-points of its own for the field's response): 7 s on 4 vCPUs (Intel Xeon).", "pydefect, finite-size charge corrections, 21 runs: 2 to 3 s each on 4 vCPUs (AMD EPYC), summing to 51 s.", "Its runs, timed or not, include those on the perfect crystal, and any on an element, but not those behind its hull of competing phases."]}}